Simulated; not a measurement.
{"formula": "SiS2", "space_group": "P2_1/c", "property": "point defect", "of": {"defect": "S on Si's site"}, "method": {"name": "HSE06 supercell at one k-point, with the atoms held where r²SCAN+rVV10 left them after a search in PBEsol, and corrected for its size", "program": "VASP 6.6.1, with our DFT code for the band gap and the permittivities, and pydefect 0.10.1 for the correction", "known_error": "This sort of defect wasn't checked systematically, but donors' levels deeper than 0.1 eV were 0.3 eV from measured ones on average, and anion vacancies' 0.5 eV."}, "notes": ["Charges from +2 to −2 were calculated, in a supercell of 48 atoms whose images lie 10.8 Å apart. There, at one mean-value k-point, away from Γ, VASP relaxed 17 defect structures with PBEsol, and then, with r²SCAN+rVV10, the best at each charge that the defect held. A relaxation stops, often at its first step in the second functional, once it is predicted to gain under 4 meV more in the first or 8 meV in the second, and that gain is counted. One that runs out of steps may have up to 50 meV left. The size correction (after Kumagai and Oba) uses a static permittivity of 4.1 to 6.7 by axis.", "VASP then ran HSE06 on six of the defect's structures and on the perfect cell, with the atoms held. Those are the states that were stable in r²SCAN or might become so, and the hybrid hasn't tested any other charge. The valence-band top is the perfect cell's highest level, moved by r²SCAN's step from its k-point to the true top, and the gap of 4.1 eV is HSE06's by our DFT code.", "Only the nearest neighbours are listed, so longer bonds may be left out.", "The remaining notes are on the crystal's structure and ground state.", "The gap in r²SCAN+rVV10 is typically 20 to 30% too narrow, by our tests."], "caution": "Some of these results are doubtful; see the notes after them.", "structure": {"cell": {"a": 6.192, "b": 7.814, "c": 5.843, "beta": 103.78}, "sites": [["Si", "4e", 0.1223, 0.1352, 0.1171], ["S", "4e", 0.2286, 0.6065, 0.5115], ["S", "4e", 0.2521, 0.1412, 0.4903]], "relaxed_in": "r²SCAN+rVV10", "starting_structure": "a calculated one from the Materials Project"}, "values": {"host_band_gap_eV": 4.08, "stable_charges": [2, 1, 0, -2], "further_charges_may_be_stable": true, "transition_levels": [{"charges": "+2/+1", "above_valence_band_eV": 1.05, "below_conduction_band_eV": 3.03}, {"charges": "+1/0", "above_valence_band_eV": 1.12, "below_conduction_band_eV": 2.96}, {"charges": "0/-2", "above_valence_band_eV": 2.61, "below_conduction_band_eV": 1.47}]}, "ground_state": {"method": "r²SCAN+rVV10", "program": "our DFT code", "energy_above_hull_meV_per_atom": 0, "magnetic_order": "none"}, "notes_on_the_results": {"notes": ["As the Fermi level rises through the gap, the defect's charge goes from +2 to +1, then 0, then −2. (+2/+1) lies 1.05 eV above the valence-band top and 3.03 eV below the conduction-band bottom. (+1/0) lies 1.12 eV above the valence-band top and 2.96 eV below the conduction-band bottom. (0/−2) lies 2.61 eV above the valence-band top and 1.47 eV below the conduction-band bottom. It takes more than one electron at once, but there the charge −1 lies 0.05 eV higher, so near that a negative U isn't shown.", "Counting from the valence-band top, the study from r²SCAN+rVV10's energies, in the same gap, has (+2/+1) at 0.77 eV; (+1/0) unsettled at 1.16 eV; (0/−1) at 2.56 eV; (−1/−2) at 2.67 eV. That study's energy at a charge of +1 isn't plain r²SCAN's, whose self-interaction tends to spread a carrier. The trapped electron's energy is taken from its orbital, as calculated in the same structure without that carrier.", "At a charge of +2, it has 3 S at 2.08 Å, where Si had 4 S at 2.14 Å (of which 1 S is now 3.25 Å away), and lies 0.5 Å off the site, and one S atom has moved 1.3 Å away from the defect's site. At a charge of +1, with one unpaired electron and 87% of the atoms' spin on two S, it has 3 S at 2.06 to 2.09 Å, where Si had 4 S at 2.14 Å (of which 1 S is now 3.03 Å away), and lies 0.4 Å off the site, and one S atom has moved 1.0 Å away from the defect's site. At a charge of 0, it has 4 S at 2.08 to 2.46 Å, where Si had 4 S at 2.14 Å, and lies 0.5 Å off the site. At a charge of −2, it has 2 S at 2.08 Å, where Si had 4 S at 2.14 Å (of which 2 S are now 2.85 to 3.37 Å away), and lies 1.1 Å off the site, and 3 S atoms have moved 0.5 to 0.7 Å off their sites.", "With self-interaction taken out, the study in r²SCAN traps an electron 3.31 eV from the conduction-band bottom, at a charge of +1. Methods can differ by half an eV or more on such a carrier, even on one structure.", "The charge +1 is stable by only 0.04 eV, which is within this method's error, so it may not be stable at all. HSE06 often makes so wide a gap too narrow, by a few tenths of an eV or, in the widest, by over 2 eV, so levels may lie further from one edge or both than is given, and one just inside the true gap may be missed."]}, "run_times": {"this_property": ["Our DFT code, r²SCAN single point, 2 runs (12 atoms): 7 s (36 k-points) and 8 s (150 k-points) on 4 vCPUs.", "Our DFT code, r²SCAN single point with band energies, 3 runs (12 atoms): from 8 s (36 k-points, bands at 20 k-points) to 20 s (36 k-points, bands at 109 k-points) on 4 vCPUs (Intel Xeon), summing to 38 s.", "Our DFT code, HSE06 single point with band energies (12 atoms, 20 k-points, bands at 5 k-points): 48 s on 16 vCPUs (AMD EPYC).", "Our DFT code, r²SCAN DFPT Γ-point phonons, permittivity and Born charges with their ground state (12 atoms, 36 k-points, further k-points of its own for the field's response): 50 s on 4 vCPUs (Intel Xeon 6975P-C).", "pydefect, finite-size charge corrections, 28 runs: 2 to 4 s each on 4 vCPUs, summing to 66 s.", "Its runs, timed or not, include those on the perfect crystal, and the semilocal search for the defect's structures."]}}